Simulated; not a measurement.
{"film": "Ir", "face": "Ir(111)", "precursor": "IrH(CO)4", "co_reactants": ["(CH3)2NNH2"], "about": "A calculated cycle of thermal atomic layer deposition (ALD), in growth on one face of the film itself, so it says nothing of nucleation on another material. Its values are calculated, and use a measurement only where they say so. The precursor and the process may never have been tried, and volatility wasn't calculated. * marks an adsorbed species, (g) a gas and (s) a solid. Formulas show which atoms are joined, and no multiple bonds.", "caveat": "In rev-vdW-DF2's tests of this slab with Cl, CO and an adatom, a finer k-mesh than the energies' moved an energy of adsorption by up to 0.02 eV (1.0%), a wider cell (where the site was the same) by 0.05 eV (2.3%), and more held layers by 0.06 eV (2.9%), where the percentages are of those energies' mean size.", "series": ["Thermal ALD on Ir(111) with (CH3)2NNH2, in which the metal's precursor changes", "Thermal ALD on Ir(111) from IrH(CO)4, in which the co-reactant changes", "Thermal ALD from IrH(CO)4 and (CH3)2NNH2, in which the film or its face changes"], "conditions": "IrH(CO)4 at 10 Pa for 2 s, then (CH3)2NNH2 at 100 Pa for 10 s, each followed by 5 s in vacuum.", "method": {"slab": "The slab was cut from the crystal at rev-vdW-DF2's lattice (a = 3.859 Å), and is 11.1 Å thick, with its lowest 67% of atoms held.", "dft": "Plane-wave PAW DFT in our DFT code. Each adsorbed fragment and each step was calculated alone on a slab about 11 to 14 Å wide. Learned potentials proposed poses and paths, and rev-vdW-DF2 gave the structures and the adsorbates' harmonic vibrations. r²SCAN+rVV10, optB88-vdW and RPBE are single points on those. optB88-vdW is close kin to rev-vdW-DF2, so their agreement shows little. RPBE has no dispersion, and can leave a molecule unbound on those structures, which acts as a false barrier to its landing, so its kinetics means little for bulky precursors.", "network": "The steps were listed by rule: the loss of each ligand, the scissions of small fragments, chosen transfers of H and of ligands, and the ways to volatile products. A step outside that list may be faster. A metal complex or silane that any of our cycles doses is taken only in the pose in which it lands, even where a step makes it on the face. Some have a form that is lower by 0.2 to about 2 eV, so such a step can be far too slow. A larger ligand breaks down only by the one or two routes that a rough search with the learned potential PET-MAD found easiest, and takes H in one order. That choice matters: for one Ru precursor, adding other cycles' carbon fragments cut the growth 7 to 600 times, and the precursor's own deposition thousands of times.", "rates": "Harmonic transition-state theory, on the adsorbates' own modes less a saddle's lowest, with those under 50 cm⁻¹ raised to that, and ideal gases with their full entropy. There's no tunnelling, and equivalent paths count once. Diffusion and a molecule's landing in its adsorbed state are assumed to have no barrier. An atom joins or leaves a solid, with no barrier, as a bare adatom. On a flat face a lone one usually lies well above the solid, so the last ligand may leave more easily at a real step or island. A metal atom can also do so with one of the face's O, as at a kink, and in a further run with one halogen. Either can give etching, which may or may not be real. Where DFT's layers of a compound film's own elements, or of Al or Zn, gather into islands, atoms also pass straight between those and the solids, which can speed etching as well as growth, though a step's values are a lone adatom's. Other atoms first have to leave theirs.", "simulation": "Our own mean-field rate equations, with 15 sites a nm² and nothing fitted to measurements, ran from the clean face for up to 100 cycles. Residues can go on building up for thousands, so even a growth that isn't marked as still changing may later fall, or stop. By-products never return, one with a metal, Si or B but no C or H leaves no faster than its vapour pressure in that functional allows (where it isn't also a reactant, and the calculated solids and 100 Pa of O2 can make it up; RPBE's is often many powers of ten above the others', and can give false etching), and the face keeps its structure. In a cycle, residues stay on top and block the face, and a solid that their chemical potentials favour is only noted. The precursor was also run by itself, on the steps that all its cycles on this face share, and once more with its metal's carbides, nitrides, oxides and phosphides free to grow and one atomic layer of the film within reach. Any carbon of its own can also become graphite, with no barrier, in a third such run, and in no other. In those three its own O, and its N except on a nitride, are crowded as its other fragments are. No other solid has a surface of its own, so the model can miss the growth of an oxide that ends a real window. The cycles ended sooner only where they repeated exactly, or were very slow to integrate. Any others are marked as still changing if their deposit varied by over 5% plus 0.005 atoms a nm² in the last 30, unless they swing. A swing's mean can depend on the time steps. Bare foreign adatoms that are under 1e-20 a site name no solid, unless the face also holds islands of them, or bare carbon chains.", "crowding": "A fragment's binding weakens as in DFT's layers of it, or of one with the same two or more atoms other than H, and steeply beyond the densest, which a small cell can make too sharp for a large ligand. Any other, and NH3, is raised by the layer's spreading pressure times its van der Waals footprint, and if it's volatile by at most its binding. Any attraction in DFT's layers is left out, unless single atoms gather into islands. A gas with a calculated vapour pressure counts as volatile above 1e-4 Pa, a sharp switch that can itself start or stop the growth. Only this cycle's own layers lend their curves, so another cycle on this face may crowd the same fragment differently. A molecule that may lie on top of the layer takes almost no room, so one that evaporates slowly can pile up past a layer. A metal complex's saddle is raised as its reactants are, and any other by the mean of its two sides. There are no hydrogen bonds between unlike species, so NH3 and H2O are hindered too much. In 5678 of our rev-vdW-DF2 calculations of a fragment or a saddle in a layer of another, made after this rule was chosen, the mean rise was 0.52 eV, and 0.80 eV by this rule, whose mean error was 0.50 eV (77% of the rises' mean size). 40% of those layers were of O, CO, Cl or F, and 75% on pure metals. A full layer can jam, since a step's products need their whole size in it, which can give a false lack of growth. Growth can be very sensitive to those sizes: making one residue 7% smaller cut one cycle's a hundredfold, and giving fragments that differ only in H their own sizes, in place of one, moved some onsets by over 200 K, in several functionals alike. The model also assumes that H crowds only H, that bare metal atoms crowd only each other, that a co-reactant's own O, N, halogen, Si, B, Al or Zn species crowd only each other (but for O beside a halide or oxide precursor), and that all the rest crowd each other. In DFT's layers those groups do crowd each other. The assumption stands in for a real layer's defects and for reactions on top of it, so the groups' amounts can add up to more than a real face holds. One further run has a single group. Where a layer was calculated in two cells, and its lone fragment binds more strongly in the wider one than in the narrower, that gain is left out, as is any smaller repulsion."}, "checks_against_measurements": ["This model missed our pass mark against published processes (70% of each outcome right, and temperatures within 50 K, better than guessing their median and 75% in order). So did an earlier version, whose cases guided its changes. It ran at its own doses, on flat faces, and is fitted to no case, but wasn't built blind to any. Growth counted, self-limited or not, at any temperature that the paper tried, unless one foreign solid stayed favoured. The figures are rev-vdW-DF2's. Its new cases are too few for a pass. Of 6 processes that grew the metal, it grew it in 3, but all of those are just old cases with one more dose. In 6 that grew an oxide or a nitride, it grew no metal, but nothing else either. For 7 precursors, its temperatures of decomposition were a mean 219 K from the published ones (42% of the absolute temperature; +162 K with its sign), or 120 K (23%; +40 K) if their carbon can become graphite, against 85 K for guessing their median. Many of the published ones are only upper bounds, and one is disputed. On the old cases, which are no test of the changes, it grew the metal in 19 of the 24 that did (RPBE in 4, and rev-vdW-DF2 in 2 if every adsorbate crowds every other), and wrongly in 3 of the 11 that didn't. It was off by 78 K (16%; +58 K) in 18 lowest reported temperatures of growth, against 47 K for guessing, and by 267 K (50%; +255 K) in 8 of decomposition, or 126 K (24%; +37 K) with graphite, against 86 K. Temperatures outside 50 to 650 °C count as those ends, and without graphite 9 of the 15 precursors didn't decompose below 650 °C. Most of the processes that grew the metal burn the ligands of Ru, Rh or Ir, and none confirms the model's growth from a chloride, or of a silicide or an aluminide.", "Against the tabulated enthalpies of 26 whole reactions of 12 precursors (halides, carbonyls and RuO₄), for each molecule of precursor, the mean absolute error was 1.57 eV (47% of the mean size) in rev-vdW-DF2, 1.59 (47%) in r²SCAN+rVV10, 1.94 (57%) in optB88-vdW and 1.76 (52%) in RPBE. Every one was too far uphill in every method, so the methods' spread doesn't show this error. VASP repeated three of them in all but RPBE, and was a further 0.05 to 0.36 eV uphill (2% to 13% of the error). In rev-vdW-DF2, 93 differences between them of over 0.3 eV (5.1 on average) were 15% off, and 95% had the right sign. So rev-vdW-DF2 missed our pass mark (0.5 eV and 15%). For 3 that burn two precursors' ligands, the mean absolute error was 5.53 eV (8.9% of the mean size) in rev-vdW-DF2, 4.46 (7.1%) in r²SCAN+rVV10, 5.67 (9.1%) in optB88-vdW and 4.88 (7.8%) in RPBE. So rev-vdW-DF2 missed our pass mark (the same).", "Against 15 barriers of small molecules on Ru, Rh, Ir and NiAl, derived from measurements (three are those of functionals that match molecular beams, one of them RPBE), the mean absolute error was 0.41 eV (46% of the mean size) in rev-vdW-DF2, 0.50 (55%) in r²SCAN+rVV10, 0.35 (39%) in optB88-vdW and 0.16 (18%) in RPBE. On average rev-vdW-DF2 put the 7 from the gas 0.56 eV (77%) too low, the 5 splittings on the surface 0.29 eV (31%) too low and the 3 recombinations 0.28 eV (22%) too high. In rev-vdW-DF2, 29 differences between them of over 0.2 eV (0.87 on average) were 58% off, and 86% had the right sign. So rev-vdW-DF2 missed our pass mark (0.2 eV and 25%, with differences under 50% off and 85% right in sign). RPBE met it. Trends between faces are barely tested. No measured case had a halogen, a precursor or a large ligand, or was on Mo or a silicide.", "Against 9 binding energies of H, O and small molecules on Ru, Rh and Ir, derived from measurements, the mean absolute error was 0.33 eV (29% of the mean size) in rev-vdW-DF2, 0.49 (43%) in r²SCAN+rVV10, 0.33 (29%) in optB88-vdW and 0.29 (25%) in RPBE. In rev-vdW-DF2, all of them were too strong. RPBE's error is mostly that of NH₃ and two alkanes, which it binds too weakly or not at all. In rev-vdW-DF2, 7 differences between them of over 0.2 eV (0.61 on average) were 25% off, and 100% had the right sign. So rev-vdW-DF2 missed our pass mark (0.2 eV and 25%, with differences under 50% off and 85% right in sign). Trends between faces are barely tested. No measured case had a halogen, a precursor or a large ligand, or was on Mo or a compound."], "this_network": {"fragments": 76, "steps": {"with a saddle": 128, "with no saddle on their lowest proposed path": 2, "with an estimated top": 2, "dropped, since a fragment of theirs falls apart by itself": 1}, "layers": 16}, "how_steps_are_given": "Each functional's list is the reaction energy and the barrier (electronic, in eV), and log10 of the rate constant per second at 200, 300 and 400 °C. All are for the bare face, and count from reactants that lie apart, so crowding changes them. A rate is the constant times each reactant's coverage, and a landing's is for one site at its dose's pressure. The bonds and the prefactor are rev-vdW-DF2's, and the prefactor goes with the electronic barrier at 300 °C. The lists of fastest steps rank only scissions, chosen transfers and desorption, and not additions or most other reverse steps, which may be faster.", "cycle": {"simulation": "rev-vdW-DF2's at 75 °C", "outcome": "unlimited growth, with solid C favoured", "its last cycle's balance for each Ir atom, to two figures, without traces but with side reactions, which an endless supply of gas can make huge": "0.99 IrH(CO)4(g) + 0.21 (CH3)2NNH2(g) → Ir(s) + 0.18 CH3NCH2(g) + 4 CO(g) + 0.71 H2(g) + 0.056 N2(g) + 0.086 NH3(g)", "route": "One closed route along that cycle's net flows, for one unit of Ir. Others run beside it, so its net reaction needn't be the balance. On balance this route takes up no (CH3)2NNH2.", "net": {"reaction": "IrH(CO)4(g) → Ir(s) + 4 CO(g) + 1/2 H2(g)", "electronic energy, and free energy at 200, 300 and 400 °C with each gas at 1 bar, in eV": {"rev-vdW-DF2": [2.59, 0.12, -0.35, -0.81], "r²SCAN+rVV10": [2.79, 0.32, -0.15, -0.61], "optB88-vdW": [2.49, 0.02, -0.45, -0.91], "RPBE": [2.6, 0.12, -0.34, -0.81]}, "agreement": "The functionals agree on the sign at 300 °C, where they differ by up to 0.30 eV, or 93% of its mean size.", "by_other_methods": {"about": "Enthalpy at 298 K, partly from measurement. The gases and the solid's free atoms are in each method, in Gaussians, with rev-vdW-DF2's vibrations. The atoms condense by their elements' measured enthalpies of sublimation (CRC Handbook, 2000), and a compound forms from its elements in rev-vdW-DF2. It has no spin–orbit coupling, whose lowering of a heavy atom would put deposition further downhill. No rate or simulation uses it. Against the tabulated enthalpies of 12 reductions of gaseous halides and oxides by H₂, the mean absolute error was 0.46 eV (20% of the mean size) in ωB97M-V, 0.55 (23%) in ωB97M(2) and 0.35 (15%) in CCSD(T). So ωB97M-V missed our pass mark (0.5 eV and 15%). On the 26 reactions by which the slabs' methods were checked, the mean absolute error was 0.72 eV (21% of the mean size) in ωB97M-V, 0.85 (25%) in ωB97M(2) and 0.32 (9.4%) in CCSD(T). On the 3 that burn ligands, the mean absolute error was 1.68 eV (2.7% of the mean size) in ωB97M-V, 1.68 (2.7%) in ωB97M(2) and 0.32 (2.1%) in CCSD(T) (on the 1 that gave a value). No scored case had Rh or Ir.", "enthalpy_at_25_°C_eV": {"CCSD(T)": 1.64, "ωB97M-V": 1.5, "ωB97M(2)": 2.29}}}, "doses": [{"dose": "IrH(CO)4", "sum": "IrH(CO)4(g) → Ir(s) + 4 CO(g) + 1/2 H2(g)", "steps": [{"step": "IrH(CO)4(g) → IrH(CO)2* + 2 CO*", "note": "No minimum was found for IrH(CO)4*, whose pieces stand for it.", "rev-vdW-DF2": [-4.91, 0.0, 3.7, 3.6, 3.6], "r²SCAN+rVV10": [-5.63, 0.0, 3.7, 3.6, 3.6], "optB88-vdW": [-4.89, 0.0, 3.7, 3.6, 3.6], "RPBE": [-3.58, 0.0, 3.7, 3.6, 3.6]}, {"step": "IrH(CO)2* + CO* → IrH(CO)3*", "rev-vdW-DF2": [0.48, 0.5, 7.1, 8.0, 8.7], "r²SCAN+rVV10": [0.54, 0.56, 6.4, 7.5, 8.2], "optB88-vdW": [0.51, 0.51, 7.0, 8.0, 8.6], "RPBE": [0.57, 0.57, 6.4, 7.4, 8.2], "bonds_at_the_saddle": "Ir–C 2.43 Å", "log10_prefactor": 12.4}, {"step": "IrH(CO)3* → Ir(CO)3* + H*", "rev-vdW-DF2": [-0.15, 0.12, 12.3, 12.5, 12.7], "r²SCAN+rVV10": [-0.14, 0.14, 12.1, 12.3, 12.5], "optB88-vdW": [-0.17, 0.12, 12.3, 12.5, 12.6], "RPBE": [-0.15, 0.12, 12.3, 12.5, 12.7], "bonds_at_the_saddle": "Ir–H 2.63 Å", "log10_prefactor": 13.6}, {"step": "Ir(CO)3* → Ir(CO)2* + CO*", "rev-vdW-DF2": [-0.28, 0.08, 12.1, 12.2, 12.3], "r²SCAN+rVV10": [-0.33, 0.08, 12.0, 12.2, 12.3], "optB88-vdW": [-0.31, 0.05, 12.4, 12.5, 12.6], "RPBE": [-0.39, 0.05, 12.4, 12.5, 12.6], "bonds_at_the_saddle": "Ir–C 2.45 Å", "log10_prefactor": 12.9}, {"step": "Ir(CO)2* → Ir(CO)* + CO*", "rev-vdW-DF2": [-0.04, 0.29, 9.3, 9.8, 10.2], "r²SCAN+rVV10": [-0.11, 0.22, 10.0, 10.4, 10.7], "optB88-vdW": [-0.03, 0.3, 9.2, 9.7, 10.1], "RPBE": [0.04, 0.43, 7.8, 8.6, 9.2], "bonds_at_the_saddle": "Ir–C 2.98 Å", "log10_prefactor": 12.4}, {"step": "Ir(CO)* → Ir* + CO*", "rev-vdW-DF2": [0.11, 0.48, 7.4, 8.2, 8.8], "r²SCAN+rVV10": [0.08, 0.45, 7.6, 8.4, 9.0], "optB88-vdW": [0.12, 0.52, 6.9, 7.9, 8.5], "RPBE": [0.26, 0.73, 4.7, 6.0, 7.0], "bonds_at_the_saddle": "Ir–C 2.27 Å", "log10_prefactor": 12.4}, {"step": "CO* → CO(g)", "times": "4", "rev-vdW-DF2": [2.18, 2.18, -6.5, -2.7, 0.0], "r²SCAN+rVV10": [2.43, 2.43, -9.2, -4.8, -1.8], "optB88-vdW": [2.13, 2.13, -6.0, -2.3, 0.4], "RPBE": [1.8, 1.8, -2.5, 0.7, 2.9], "log10_prefactor": 16.5}, {"step": "2 H* → H2*", "times": "1/2", "rev-vdW-DF2": [0.96, 1.01, 4.0, 6.0, 7.3], "r²SCAN+rVV10": [1.18, 1.19, 2.2, 4.4, 6.0], "optB88-vdW": [0.88, 0.95, 4.7, 6.5, 7.8], "RPBE": [0.77, 0.93, 4.9, 6.7, 7.9], "bonds_at_the_saddle": "H–H 0.76 Å", "log10_prefactor": 14.9}, {"step": "H2* → H2(g)", "times": "1/2", "rev-vdW-DF2": [0.05, 0.05, 11.1, 11.0, 11.0], "r²SCAN+rVV10": [0.06, 0.06, 11.0, 10.9, 10.9], "optB88-vdW": [0.06, 0.06, 11.0, 10.9, 10.9], "RPBE": [-0.02, 0.0, 11.8, 11.6, 11.5], "log10_prefactor": 11.4}, {"step": "Ir* → Ir(s)", "reaction_energy_eV": {"rev-vdW-DF2": -1.83, "r²SCAN+rVV10": -1.93, "optB88-vdW": -1.73, "RPBE": -1.72}}]}]}, "competing_reactions": {"fastest_steps_of_each_reactant_and_ligand": {"(CH3)2NNH2*": [{"step": "(CH3)2NNH2* → N(CH3)2* + NH2*", "rev-vdW-DF2": [-0.88, 0.2, 11.5, 11.8, 12.0], "r²SCAN+rVV10": [-0.96, 0.29, 10.6, 11.0, 11.3], "optB88-vdW": [-0.86, 0.17, 11.9, 12.1, 12.2], "RPBE": [-0.81, 0.2, 11.5, 11.8, 12.0], "bonds_at_the_saddle": "N–N 1.90 Å", "log10_prefactor": 13.5}, {"step": "(CH3)2NNH2* → CH3N(CH2)NH2* + H*", "rev-vdW-DF2": [-0.43, 0.74, 7.0, 8.1, 8.9], "r²SCAN+rVV10": [-0.52, 0.77, 6.7, 7.9, 8.7], "optB88-vdW": [-0.35, 0.8, 6.3, 7.6, 8.4], "RPBE": [-0.29, 0.68, 7.5, 8.6, 9.3], "bonds_at_the_saddle": "C–H 1.52 Å", "log10_prefactor": 14.6}, {"step": "(CH3)2NNH2* → (CH3)2NNH2(g)", "rev-vdW-DF2": [1.85, 1.85, -0.4, 2.8, 5.0], "r²SCAN+rVV10": [2.19, 2.19, -4.1, -0.2, 2.4], "optB88-vdW": [1.83, 1.83, -0.2, 3.0, 5.2], "RPBE": [0.47, 0.47, 13.0, 13.1, 13.1], "log10_prefactor": 19.0}], "CO*": [{"step": "CO* → CO(g)", "values": "as above"}, {"step": "CO* → C* + O*", "rev-vdW-DF2": [1.25, 3.12, -20.5, -14.8, -10.8], "r²SCAN+rVV10": [1.18, 3.24, -21.8, -15.9, -11.8], "optB88-vdW": [1.36, 3.23, -21.7, -15.8, -11.7], "RPBE": [1.66, 3.49, -24.5, -18.1, -13.6], "bonds_at_the_saddle": "C–O 1.82 Å", "log10_prefactor": 12.6}]}, "the_precursor_alone": {"about": "One dose and purge of the precursor on the clean face at 400 °C, in rev-vdW-DF2's simulation.", "gases_given_off_less_taken_up_per_nm2": {"CO(g)": 460000, "IrH(CO)4(g)": -120000, "H2(g)": 58000}, "left_on_each_nm2": {}, "one_of_its_routes": "IrH(CO)4(g) → Ir(s) + 4 CO(g) + 1/2 H2(g)", "steps": [{"step": "IrH(CO)4(g) → IrH(CO)2* + 2 CO*", "values": "as above"}, {"step": "IrH(CO)2* → Ir(CO)2* + H*", "rev-vdW-DF2": [0.05, 0.18, 10.9, 11.2, 11.4], "r²SCAN+rVV10": [0.06, 0.18, 10.9, 11.1, 11.4], "optB88-vdW": [0.02, 0.2, 10.7, 11.0, 11.2], "RPBE": [0.03, 0.31, 9.5, 10.0, 10.4], "bonds_at_the_saddle": "Ir–H 2.36 Å", "log10_prefactor": 12.8}, {"step": "Ir(CO)2* → Ir(CO)* + CO*", "values": "as above"}, {"step": "Ir(CO)* → Ir* + CO*", "values": "as above"}, {"step": "CO* → CO(g)", "times": "4", "values": "as above"}, {"step": "2 H* → H2*", "times": "1/2", "values": "as above"}, {"step": "H2* → H2(g)", "times": "1/2", "values": "as above"}, {"step": "Ir* → Ir(s)", "values": "as above"}]}, "by_thermodynamics": {"about": "Each reactant's most favourable overall reaction by itself or with the film, whatever its rate, among the calculated solids and this network's gases, by rev-vdW-DF2's free energy at 300 °C.", "IrH(CO)4": {"reaction": "IrH(CO)4(g) → Ir(s) + 7/4 C(s) + 2 CO2(g) + 1/4 CH4(g)", "electronic energy, and free energy at 200, 300 and 400 °C with each gas at 1 bar, in eV": {"rev-vdW-DF2": [-2.73, -2.99, -3.06, -3.13], "r²SCAN+rVV10": [-2.81, -3.07, -3.14, -3.21], "optB88-vdW": [-2.6, -2.86, -2.94, -3.01], "RPBE": [-2.0, -2.26, -2.33, -2.4]}, "agreement": "The functionals agree on the sign at 300 °C, where they differ by up to 0.81 eV, or 28% of its mean size."}, "(CH3)2NNH2": {"reaction": "(CH3)2NNH2(g) → N2(g) + 2 CH4(g)", "electronic energy, and free energy at 200, 300 and 400 °C with each gas at 1 bar, in eV": {"rev-vdW-DF2": [-1.71, -3.26, -3.54, -3.81], "r²SCAN+rVV10": [-1.76, -3.32, -3.59, -3.87], "optB88-vdW": [-1.83, -3.38, -3.66, -3.94], "RPBE": [-2.3, -3.86, -4.13, -4.41]}, "agreement": "The functionals agree on the sign at 300 °C, where they differ by up to 0.59 eV, or 16% of its mean size."}}, "decomposition_in_the_gas": {"method": "Single points in Gaussian bases in our DFT code, on PBE0-D3(BJ) structures, for the single steps that a search with the learned potential OrbMol-v2 found likeliest. Saddles have transition-state theory's rates, and bonds that break without one a ceiling, from rejoining at every collision. The rates are for 10 Pa of the vapour in 100 Pa of N2, and are forward ones alone, so less is lost where the products rejoin. Surfaces, chains and routes of several steps aren't counted, and can be far faster. Against 5 measured rates of silanes' and aluminium alkyls' eliminations at high pressure, the rates were off by a mean factor of 18.1 in ωB97M-V, 19.8 in PBE0-D3(BJ) and 86.0 in r²SCAN-D4. As free-energy barriers, in ωB97M-V, 8 differences between them of over 0.2 eV (0.68 on average) were 29% off, and 100% had the right sign. So ωB97M-V missed our pass mark (tenfold, with differences under 50% off and 85% right in sign). No transition metal's rate was checked, nor the slowing at low pressure. These rates aren't in the simulation.", "IrH(CO)4": {"fastest_at_400_°C": "IrH(CO)4 → IrH(CO)3 + CO", "log10 of a ceiling on the calculated channels' forward rate per second at 200, 300 and 400 °C": {"ωB97M-V": [4.3, 5.4, 6.0], "PBE0-D3(BJ)": [3.1, 4.5, 5.4], "r²SCAN-D4": [2.6, 4.2, 5.2], "ωB97M(2)": [3.8, 5.0, 5.8], "CCSD(T)": [4.7, 5.6, 6.1]}}, "(CH3)2NNH2": {"fastest_at_400_°C": "(CH3)2NNH2 → N(CH3)2 + NH2", "log10 of a ceiling on the calculated channels' forward rate per second at 200, 300 and 400 °C": {"ωB97M-V": [-9.6, -4.9, -1.7], "PBE0-D3(BJ)": [-8.5, -4.0, -1.1], "r²SCAN-D4": [-6.3, -2.5, 0.1], "ωB97M(2)": [-10.2, -5.3, -2.0], "CCSD(T)": [-9.4, -4.7, -1.6]}}}}, "simulated_growth": {"about": "Simulated every 25 °C. Growth is the metal's atoms a nm² in the last cycle, and counts from 0.15. It's unlimited, as in chemical vapour deposition, if it's over 30 or if a dose of the precursor by itself still deposits over a quarter as much after 200 to 1,900 s of it, on the shared steps, which lack any traps or routes that this cycle's add. That deposit may then still be changing, by tenfold or more. What one reactant deposits otherwise is named at about that share, and etching is a net loss of the metal. Such rates assume an endless supply of gas. Self-limited growth needn't be saturated, since the cycle may clear the residues that stop a reactant by itself. A window is where growth is self-limited, the metal's share of the deposit is within 9 at.% of the film's, the precursor doesn't go on depositing with its residues, and no foreign solid is named. One is named only if it's favoured at the end of every dose (in unlimited growth, of the precursor's), among the elements and the incomplete set of compounds, nearly all binary, that were calculated. The face also has to hold over one atom a nm² of each of its foreign elements, even if only in whole ligands, so a solid may be favoured within a window too. Of several, the one that gains most for each of its atoms is named, though another may be more stable. All four functionals put every checked deposition from a halide, a carbonyl or RuO4 too far uphill, by about half of its enthalpy's mean size, so a lack of growth, or etching, may be false even where they agree.", "doubt": "The precursor's carbon has no sink in the model's main runs, so any that stays shuts the face, and limits the growth by assumption. A lack of deposition by the precursor alone, or a window's upper end, is therefore no sign that it's stable. In the other limit, if its carbon can also become graphite with no barrier, which may be too easy, the precursor alone first goes on depositing at 75 °C in rev-vdW-DF2. Only bare C atoms and chains become graphite, so any other fragments can jam the face, and delay that by over 100 K.", "rev-vdW-DF2": {"outcomes": {"50 °C": "no growth of Ir, with solid C favoured", "75 to 375 °C": "unlimited growth, with solid C favoured", "400 to 550 °C": "unlimited growth", "575 to 650 °C": "unlimited growth, with solid C favoured"}, "°C": [100, 150, 200, 250, 300, 350, 400], "Ir in a cycle": [1.7, 67, 1400, 19000, 120000, 120000, 120000], "Ir from the precursor alone, with no sink for its carbon": [3.6, 88, 1800, 20000, 120000, 120000, 120000], "Ir from the precursor alone, if its residues can form solids, and its carbon graphite, with no barrier": [3.6, 88, 1800, 20000, 120000, 120000, 120000], "still_changing_in_the_last_cycle": "75 °C", "C left in broken ligands by its first dose": [0, 0, 0, 0, 0, 0, 0], "at_50_°C_where_the_cycles_give_no_growth": {"left_on_each_nm2": {"N*": 3.5, "NH*": 3.3, "Ir(CO)3*": 3.0, "H*": 0.64}, "most_limiting_step": "CO* → CO(g), in the dose and purge of IrH(CO)4. Its barrier on the bare face is 2.18 eV. Made ten times faster both ways, it raises the growth a few cycles later from 0.099 to 0.3, the most of 9 tried that pile up no residue. Over the last 20 of 200 more cycles the mean growth is 0.28 with that haste, and 0.1 without."}}, "r²SCAN+rVV10": {"outcomes": {"50 °C": "no growth of Ir", "75 °C": "no growth of Ir, with solid C favoured", "100 to 450 °C": "unlimited growth, with solid C favoured", "475 to 600 °C": "unlimited growth", "625 to 650 °C": "unlimited growth, with solid C favoured"}, "°C": [100, 150, 200, 250, 300, 350, 400], "Ir in a cycle": [0.52, 8.5, 230, 3700, 34000, 120000, 120000], "Ir from the precursor alone, with no sink for its carbon": [1.9, 15, 310, 4200, 34000, 120000, 120000], "Ir from the precursor alone, if its residues can form solids, and its carbon graphite, with no barrier": [1.9, 15, 310, 4200, 34000, 120000, 120000], "C left in broken ligands by its first dose": [0, 0, 0, 0, 0, 0, 0], "at_75_°C_where_the_cycles_give_no_growth": {"left_on_each_nm2": {"NH*": 3.3, "Ir(CO)3*": 2.8, "H*": 2.5, "N*": 2.5}, "most_limiting_step": "CO* → CO(g), in the dose and purge of IrH(CO)4. Its barrier on the bare face is 2.43 eV. Made ten times faster both ways, it raises the growth a few cycles later from 0.091 to 0.9, the most of 8 tried that pile up no residue. Over the last 20 of 200 more cycles the mean growth is 0.36 with that haste, and 0.091 without."}}, "optB88-vdW": {"outcomes": {"50 °C": "no growth of Ir", "75 to 375 °C": "unlimited growth, with solid C favoured", "400 to 550 °C": "unlimited growth", "575 to 650 °C": "unlimited growth, with solid C favoured"}, "°C": [100, 150, 200, 250, 300, 350, 400], "Ir in a cycle": [2.3, 120, 2300, 26000, 130000, 120000, 120000], "Ir from the precursor alone, with no sink for its carbon": [6.0, 160, 3100, 32000, 130000, 120000, 120000], "Ir from the precursor alone, if its residues can form solids, and its carbon graphite, with no barrier": [6.0, 160, 3100, 32000, 130000, 120000, 120000], "still_changing_in_the_last_cycle": "75 to 100 °C", "C left in broken ligands by its first dose": [0, 0, 0, 0, 0, 0, 0], "at_50_°C_where_the_cycles_give_no_growth": {"left_on_each_nm2": {"NH*": 6.7, "Ir(CO)3*": 2.8, "N*": 1.7, "CO*": 0.43}, "most_limiting_step": "Ir(CO)* → Ir* + CO*, in the dose and purge of (CH3)2NNH2. Its barrier on the bare face is 0.52 eV. Made ten times faster both ways, it raises the growth a few cycles later from 0.14 to 0.63, the most of 9 tried that pile up no residue. Over the last 20 of 200 more cycles the mean growth is 0.63 with that haste, and 0.15 without. It makes a bare adatom, which real growth may not need."}}, "RPBE": {"outcomes": {"50 °C": "no growth of Ir", "75 to 325 °C": "unlimited growth, with solid C favoured", "350 to 650 °C": "unlimited growth"}, "°C": [100, 150, 200, 250, 300, 350, 400], "Ir in a cycle": [5.0, 110, 1700, 19000, 120000, 120000, 120000], "Ir from the precursor alone, with no sink for its carbon": [3.5, 110, 2100, 23000, 120000, 120000, 120000], "Ir from the precursor alone, if its residues can form solids, and its carbon graphite, with no barrier": [3.5, 110, 2100, 23000, 120000, 120000, 120000], "C left in broken ligands by its first dose": [0, 0, 0, 0, 0, 0, 0], "at_50_°C_where_the_cycles_give_no_growth": {"left_on_each_nm2": {"Ir(CO)2*": 3.7, "H*": 0.082, "CO*": 0.053}, "most_limiting_step": "Ir(CO)* → Ir* + CO*, in the dose and purge of IrH(CO)4. Its barrier on the bare face is 0.73 eV. Made ten times faster both ways, it raises the growth a few cycles later from 0.058 to 0.18, the most of 6 tried that pile up no residue. Over the last 20 of 200 more cycles the mean growth is 0.18 with that haste, and 0.058 without. It makes a bare adatom, which real growth may not need."}}, "rev-vdW-DF2, if every adsorbate crowds every other": {"50 °C": "no growth of Ir", "75 to 125 °C": "unlimited growth", "150 to 275 °C": "unlimited growth, with solid C favoured", "300 to 650 °C": "unlimited growth"}}, "one_simulated_cycle": {"about": "Cycle 100 of rev-vdW-DF2's simulation at 75 °C, on each nm². Only the largest amounts are given.", "doses": [{"dose": "IrH(CO)4", "gases_given_off_less_taken_up": {"CO(g)": 2.4, "IrH(CO)4(g)": -0.59, "H2(g)": 0.22}, "left_after_its_purge": {"NH*": 4.3, "N*": 3.9, "CHNC*": 2.0, "CH2N(CH2)NH2*": 1.2, "CO*": 0.78, "Ir(CO)3*": 0.66}}, {"dose": "(CH3)2NNH2", "gases_given_off_less_taken_up": {"H2(g)": 0.21, "(CH3)2NNH2(g)": -0.13, "CH3NCH2(g)": 0.11, "NH3(g)": 0.05, "N2(g)": 0.03, "CO(g)": 0.017}, "left_after_its_purge": {"NH*": 4.2, "N*": 4.0, "CHNC*": 2.0, "CO*": 1.4, "CH2N(CH2)NH2*": 1.2, "Ir(CO)3*": 0.46}}], "atoms_still_piling_up_in_each_cycle": {"H": 0.039, "N": 0.02}}, "simulated_window_up_to_400_°C": {"rev-vdW-DF2": "none", "r²SCAN+rVV10": "none", "optB88-vdW": "none", "RPBE": "none", "agreement": "No functional has one.", "rev-vdW-DF2, if every adsorbate crowds every other": "none"}}